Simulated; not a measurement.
{"formula": "Ba3SnN", "space_group": "P6_3/mmc", "property": "optical response and colour of a metal", "method": {"name": "r²SCAN+rVV10", "program": "dft", "known_error": "In our tests on 21 metals, its reflectance near 633 nm missed the measured one by 4 percentage points in the median, but by 19 to 28 in copper, TiN and AuAl₂, and in an earlier test by 38 in VN."}, "notes": ["The spectrum is that of independent particles, without local fields or spin–orbit coupling. The free electrons' damping isn't calculated, but taken as 0.1 eV. The transitions between bands are smeared by 0.1 eV, and their lifetimes, which would smooth peaks and dips, are left out.", "A reflectance is a flat surface's at normal incidence, and the colour is that of its mirror reflection in daylight. They and ε are means over polarisations. The film is free-standing and has that mean ε, and the sunlight is AM1.5G. The sphere is far smaller than the wavelength, and a value for a range is a mean over photon energy. The dip is the lowest clear local minimum from 390 to 750 nm, and its place is only rough.", "These are the figures of the magnetic order that is given, and can change much with that order. The plasma energy and colour can be far off if the moments are false.", "The lowest plasmon is taken as the first energy at which ε₁ rises through zero with an ε₂ under 2, or under 5 if that zero is sharp. The strongest peak of energy loss can lie far higher."], "caution": "The crystal's structure or ground state is in some doubt; see the notes after the results.", "structure": {"cell": {"a": 7.641, "c": 6.657}, "sites": [["Ba", "6h", 0.8417, 0.6834, 0.25], ["Sn", "2c", "1/3", "2/3", 0.25], ["N", "2a", 0, 0, 0]], "relaxed_in": "r²SCAN+rVV10", "starting_structure": "a calculated one, made by putting other elements into a structure from the Materials Project or the Crystallography Open Database and relaxing it with the learned potential PET-OMat"}, "values": {"unscreened_plasma_energy_of_free_electrons_eV": 2.2, "least_unscreened_plasma_energy_over_polarisations_eV": 1.83, "polarisation_of_plasmon_and_onset": "across c", "lowest_plasmon_eV": 1.09, "interband_onset_eV": null, "width_of_clear_window_above_plasmon_eV": 0.1, "reflectance_percent": {"450 nm": 29, "550 nm": 31, "633 nm": 34, "650 nm": 33}, "permittivity_at_633_nm": {"ε1": 6.4, "ε2": 8.7}, "dip_in_reflectance": {"wavelength_nm": 500, "reflectance_percent": 28}, "interband_ε2": {"0.5 eV": 18, "0.75 eV": 5.1, "1 eV": 2.2, "1.25 eV": 2.4, "1.5 eV": 6.2, "2 eV": 8.7, "3 eV": 7.2, "5 eV": 5.3}, "colour_CIELAB": {"L*": 63, "a*": 3, "b*": 4, "C*": 5}, "sunlight_absorbed_by_an_opaque_piece_percent": 66, "daylight_through_a_10_nm_film_percent": 48, "width_of_hyperbolic_range_eV": 0.06, "absorption_of_a_small_sphere_in_water_um2_per_um3": {"400 to 700 nm": 15, "700 to 1350 nm": 9.4}, "mean_interband_ε2_from_800_to_2500_nm": 5.2}, "ground_state": {"method": "r²SCAN+rVV10", "program": "dft", "energy_above_hull_meV_per_atom": 13, "magnetic_order": "ferromagnetic"}, "notes_on_the_results": {"notes": ["The free electrons' plasma energy is 2.20 eV (2.4 across c and 1.8 along c). The plasmon is given for light polarised across c, where the crystal conducts best. With the transitions between bands, the lowest plasmon lies at 1.09 eV, where that polarisation's ε₁ rises through zero and ε₂, with the free electrons' part, is 1.3. By axis, the lowest plasmons are: 1.09 eV across c and 5.59 eV (a zero at 0.70 eV is too damped) along c.", "Up to 8 eV, the mean ε₂ of the transitions between bands has local peaks of 8.7 at 2.0 eV, 9.1 at 4.2 eV and 4.4 at 6.0 eV. For light polarised across c, the ε₂ of the transitions between bands is already over 1 at 0.3 eV, the lowest energy that is looked at, so no onset is given. It stays under 1 from the plasmon up to 1.20 eV, which is a clear window of 0.10 eV.", "Between 0.5 and 5 eV, a small sphere of it in water absorbs with its most prominent peak at 1.00 eV, where its cross-section for each volume is 35 μm² per μm³ and ε is −3.1 + 2.0i for the polarisation that absorbs most. By 5 eV that cross-section has risen further, to 96. The sphere's plasmon needs ε₁ near −3.5 and a small ε₂.", "From 0.98 eV to 1.04 eV the crystal is hyperbolic: ε₁ is negative for one polarisation and positive for another, and in both larger in size than ε₂. The loss matters least at 1.02 eV, where ε is −2.4 + 1.8i across c and 4.9 + 3.8i along c. Its lower end is set by the positive ε₁, and just beyond it ε is 4.1 + 4.4i along c. Its upper end is set by the negative ε₁, and just beyond it ε is −1.4 + 1.6i across c.", "The remaining notes are on the crystal's structure and ground state.", "DFT often gives a metal weak moments that the real one lacks, so this one's may not be real."]}, "run_times": {"this_property": ["r²SCAN+rVV10 single point with independent-particle optics (10 atoms, 384 k-points, 170 bands, k·p interpolation between the k-points, spin-polarised): 77 s on 16 vCPUs (AMD EPYC)."]}}